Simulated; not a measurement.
{"formula": "Bi3O5", "space_group": "C2/m", "property": "surface energy and work function", "of": {"face": "(3 1 0)", "terminations": ["BiO, with Bi at 0.13 Å beneath it as cut", "Bi, with 2 O at 0.63 Å beneath it as cut"]}, "method": {"name": "r²SCAN on a slab", "program": "dft", "known_error": "In our r²SCAN tests, work functions were 0.2 eV too low on average and up to 0.7 (37 faces of 16 crystals), and five elements' mean surface energies within 21% of measurement; compounds' are untested."}, "notes": ["The surface stress is rough: in our test on one face of a metal, it went from 0.8 to 1.9 N/m with the mesh and the thickness.", "The slab's two sides differ, so its energy and stress are their means, and any pair of numbers is in the order of the terminations.", "The slab is bare and stoichiometric. A learned potential (PET-OMat) chose its cut and starting positions, from which r²SCAN relaxed it, with its middle held. A reconstruction may have been missed, and no other thickness was tried.", "The values leave out spin–orbit coupling."], "caution": "Some of these results are doubtful; see the notes after them.", "values": {"mean_surface_energy_J_per_m2": 0.4, "work_function_eV": [3.73, 4.43], "mean_tensile_surface_stress_averaged_over_directions_N_per_m": 0.8, "outer_atoms_move_out_from_slab_middle_A": [{"O": 0.22, "Bi": 0.08}, {"Bi": -0.46}]}, "structure": {"cell": {"a": 11.668, "b": 5.617, "c": 4.215, "beta": 110.04}, "sites": [["Bi", "2a", 0, 0, 0], ["Bi", "4i", 0.3188, 0, 0.2758], ["O", "2c", 0, 0, 0.5], ["O", "8j", 0.1646, 0.2492, 0.1489]], "relaxed_in": "r²SCAN", "starting_structure": "a calculated one from the Materials Project", "slab": {"atoms": 32, "thickness_A": 12.3, "surface_cell": {"a": 4.21, "b": 10.25, "gamma": 78.7}}}, "ground_state": {"method": "r²SCAN", "program": "dft", "energy_above_hull_meV_per_atom": 70, "magnetic_order": "none"}, "notes_on_the_results": {"notes": ["Relaxing moves O atoms by up to 1.1 Å, so the values are of a face that has rearranged, and may no longer end as it was cut.", "Relaxed in a learned potential, the crystal itself gains a little by distorting, which may have lowered this surface energy by up to 0.03 J/m².", "The atoms of so soft a crystal can stay where the learned potential left them, with forces under the limit, so the outer atoms' moves are unsure.", "The cut breaks 9.4 Bi–O (2.28 to 2.34 Å) bonds per nm², besides 4.7 Bi–O (2.75 Å) contacts, for the two new faces together.", "The remaining notes are on the crystal's structure and ground state.", "The crystal's relaxation began in space group C2/c with 16 atoms in the primitive cell, and ended within 0.03 Å of the higher symmetry of space group C2/m.", "By the formula's charges, its Bi has a partly filled s shell, so in the real crystal those ions may split into two valences and open a gap. In our tests BaBiO₃, SrBiO₃ and BiO₂ were metals with one Bi site, but had gaps in lower forms with two."]}, "run_times": {"this_property": ["The learned potential PET-OMat, first guess at the structure, which DFT may not use (8 atoms): 9 s on 4 vCPUs (AMD EPYC).", "The learned potential PET-OMat, screening and relaxations of candidate slabs, 3 runs (at most 112 atoms): from 67 s (1 face) to 5.7 min (13 faces) on 16 vCPUs, summing to 9.3 min.", "r²SCAN relaxation in a fixed cell, 2 runs (cell with vacuum): 53 s (24 atoms, 54 k-points, 9 steps) and 85 s (32 atoms, 36 k-points, 8 steps) on 16 vCPUs (AMD EPYC).", "r²SCAN single point, 4 runs: from 27 s (8 atoms, 1,521 k-points) to 76 s (32 atoms, 78 k-points, cell with vacuum) on 16 vCPUs (AMD EPYC), summing to 2.8 min.", "Together these used 3.8 vCPU-hours.", "These runs were for 2 cuts of its faces together."]}}